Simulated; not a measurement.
{"material": "amorphous As₁₆Te₅₈Se₂₆", "family": "selector and phase-change alloys", "design": {"base": "Te", "second": "Se", "second_percent": 26, "third": "As", "third_percent": 16, "fourth": null, "fourth_percent": 0}, "nominal_atomic_percent": {"As": 16.0, "Se": 26.0, "Te": 58.0}, "method": "One cell of this glass, which learned potentials quenched from the melt and DFT then relaxed. One cell's values scatter about the glass's. The melts were cooled under a load, which was chosen to bring six trial glasses near their measured densities. So fast a quench leaves more disorder than a real glass has, and the composition may really crystallise or unmix. VASP then calculated the cells in r²SCAN+rVV10 at one k-point, without spin. A learned potential proposes how the ions follow a strain or a field, and directions in which it slides are pinned. That can leave one cell's modulus a fifth too high. The moduli are Voigt's averages, an upper bound. Neighbours are counted within 0.4 Å of the sum of their covalent radii but not across four-membered rings, and their means are over the atoms. The mean bond length averages each kind of bond's median. The formation energy is from the elements' crystals and molecules, with no correction. The electrons' responses are plain r²SCAN's. The spectrum is of independent electrons on a finer mesh, with the empty bands raised by HSE06's shift. Tauc's line is fitted where α is 100,000 to 400,000 per cm. The index is at 1550 nm, from that spectrum alone. The index leaves out the defects' absorption, below the Tauc gap or under 0.25 eV in r²SCAN. A nearly gapless cell's index can be a fifth from the others'.", "check_against_measurements": {"summary": "Against measurements on chalcogenide films and glasses, this method's mean error, and its root-mean-square error in a change, were: density 3% low and 4% (32 cases, and 1 with no value); Young's modulus 14% low and 20% (32 cases); index 7% high and 11% (18 cases); dielectric constant κ 4% high and 24% (8 cases, and 2 with no value); Tauc gap 22% low and 29% (27 cases). Over amorphous materials of all sorts, they were 1% high and 2% for 50 bond lengths, and 1% high and 13% for 53 coordination numbers. Between like materials the Tauc gap did no better than predicting no change. There were too few cases to judge dielectric constant κ. No formation energy or thermal conductivity was compared.", "properties": {"density": {"bar": "met", "least_change_taken_as_resolved": "10%"}, "Young's modulus": {"bar": "missed, with an error in a change of 20%, against a bar of 13% and 44% for predicting no change", "least_change_taken_as_resolved": "22%"}, "refractive index": {"bar": "missed, with an error in a change of 11%, against a bar of 3.5% and 22% for predicting no change", "least_change_taken_as_resolved": "13%"}, "mean bond length": {"bar": "missed, with an error in a change of 2.7% among films, against a bar of 2% and 22% for predicting no change", "least_change_taken_as_resolved": "4%"}, "mean coordination number": {"bar": "missed, with an error in a change of 13% (15% among films), against a bar of 10% and 69% for predicting no change", "least_change_taken_as_resolved": "17%"}}, "failed": {"Tauc gap, between like materials": "an error in a change of 29%, against a bar of 9% and 24% for predicting no change"}}, "atoms_in_the_cell": {"As": 16, "Se": 26, "Te": 58}, "density_g_per_cm3": 5.294, "youngs_modulus_gpa": 18.128, "mean_coordination": 2.28, "mean_bond_length_angstrom": 2.662, "formation_energy_ev_per_atom": 0.078, "bulk_modulus_gpa": 14.92, "shear_modulus_gpa": 6.986, "failures": [], "structure_from_the_learned_potential": {"cubic_cell_side_angstrom": 14.927, "positions_angstrom": {"As": [[6.863, 4.604, 10.352], [14.07, 8.877, 2.177], [10.68, 1.801, 2.619], [10.376, 13.906, 0.927], [8.018, 5.301, 7.105], [1.573, 8.728, 6.636], [0.744, 5.153, 7.859], [4.957, 2.833, 1.648], [10.583, 0.2, 6.55], [6.799, 7.538, 7.201], [1.545, 3.667, 0.664], [5.934, 1.814, 12.536], [11.526, 3.187, 8.219], [14.03, 10.661, 5.204], [8.925, 14.506, 12.378], [9.439, 8.936, 5.7]], "Se": [[5.042, 2.819, 4.104], [14.475, 9.38, 14.031], [9.431, 14.665, 3.061], [5.457, 4.697, 8.393], [13.813, 2.401, 7.902], [7.054, 2.172, 10.415], [2.875, 1.73, 1.143], [12.892, 8.747, 4.298], [10.922, 3.188, 5.947], [14.602, 2.466, 14.769], [8.64, 3.168, 2.706], [0.7, 7.061, 2.566], [6.16, 0.792, 1.164], [10.485, 0.981, 8.85], [14.076, 6.036, 6.309], [1.714, 7.257, 8.651], [1.123, 10.526, 3.982], [9.005, 5.183, 9.283], [6.812, 13.95, 11.569], [7.493, 8.406, 4.438], [8.351, 13.529, 14.506], [10.946, 1.231, 0.265], [13.694, 10.572, 8.583], [8.429, 9.097, 7.894], [7.841, 2.295, 13.999], [0.975, 13.535, 9.667]], "Te": [[9.602, 5.494, 2.272], [14.112, 0.786, 2.381], [10.415, 10.102, 14.592], [8.347, 8.14, 11.624], [10.249, 6.343, 5.82], [9.17, 4.266, 12.948], [13.568, 14.569, 4.914], [12.129, 3.015, 11.682], [14.399, 12.789, 11.95], [0.876, 7.26, 13.414], [4.114, 9.265, 6.332], [12.38, 12.324, 3.937], [2.459, 4.226, 6.086], [4.465, 11.433, 8.076], [5.087, 4.289, 13.32], [12.727, 4.554, 2.979], [2.689, 1.029, 12.049], [13.171, 5.04, 0.23], [1.294, 10.926, 8.167], [0.704, 13.155, 0.701], [3.065, 2.686, 9.788], [2.382, 4.141, 13.006], [4.974, 7.999, 13.591], [8.593, 6.375, 14.668], [1.984, 11.046, 14.192], [12.405, 14.238, 10.454], [2.932, 8.763, 11.919], [10.222, 12.508, 6.929], [6.639, 13.887, 6.696], [12.29, 6.764, 8.052], [4.333, 9.145, 2.773], [9.003, 9.305, 2.123], [2.481, 0.489, 6.568], [0.016, 3.052, 3.745], [8.159, 10.606, 13.036], [7.561, 11.727, 2.552], [4.523, 12.335, 14.235], [3.45, 6.404, 4.561], [4.691, 0.989, 8.215], [11.986, 5.973, 11.975], [5.965, 5.22, 4.216], [8.347, 12.964, 8.936], [3.324, 13.107, 2.791], [5.88, 10.229, 0.653], [2.712, 7.534, 0.959], [8.166, 1.166, 6.021], [12.017, 7.557, 1.023], [14.241, 6.746, 10.349], [10.975, 8.642, 11.014], [2.333, 12.838, 5.436], [13.18, 12.291, 14.663], [10.387, 12.439, 11.235], [14.449, 2.354, 10.416], [5.769, 14.32, 3.3], [3.194, 13.488, 10.869], [14.113, 9.966, 11.065], [5.334, 7.296, 9.411], [5.427, 10.126, 10.35]]}}, "structure_relaxed_by_dft": {"cubic_cell_side_angstrom": 14.95, "positions_angstrom": {"As": [[6.96, 4.45, 10.398], [14.434, 8.755, 2.317], [10.915, 1.72, 2.812], [10.633, 13.699, 1.21], [7.913, 5.134, 7.105], [1.606, 8.866, 6.491], [0.754, 5.198, 7.725], [5.25, 2.705, 1.697], [10.268, 0.302, 6.445], [6.663, 7.393, 7.137], [1.831, 3.386, 0.799], [5.874, 1.867, 12.746], [11.665, 3.206, 8.108], [13.533, 10.167, 5.482], [8.997, 14.647, 12.668], [9.227, 8.738, 5.442]], "Se": [[5.07, 2.818, 4.086], [13.952, 9.017, 13.804], [9.641, 14.625, 3.281], [5.495, 4.583, 8.434], [13.886, 2.185, 8.043], [7.009, 2.003, 10.599], [3.276, 1.497, 0.946], [12.67, 8.498, 3.927], [11.217, 3.116, 5.821], [14.83, 2.226, 0.049], [8.891, 3.123, 2.705], [1.005, 6.935, 2.757], [6.466, 0.601, 1.356], [10.221, 1.215, 8.744], [14.295, 6.395, 6.123], [1.8, 6.944, 8.989], [0.788, 10.339, 4.591], [9.043, 5.005, 9.247], [6.827, 13.949, 12.065], [7.274, 8.114, 4.23], [8.621, 13.474, 14.756], [11.397, 0.955, 0.55], [13.684, 10.693, 8.659], [8.32, 9.036, 7.648], [7.862, 2.202, 14.142], [0.898, 13.937, 9.277]], "Te": [[9.739, 5.495, 2.227], [14.516, 0.313, 3.49], [10.406, 9.926, 14.605], [8.345, 8.331, 11.413], [10.183, 6.167, 5.77], [9.149, 4.2, 13.165], [13.365, 14.134, 5.829], [11.996, 3.218, 11.538], [14.425, 13.589, 11.74], [0.742, 7.318, 12.996], [4.173, 9.403, 6.155], [12.289, 12.136, 4.28], [2.627, 4.566, 5.95], [4.438, 11.519, 8.013], [5.138, 4.474, 13.216], [12.896, 4.357, 2.94], [2.666, 1.188, 12.015], [13.723, 4.599, 0.269], [1.324, 10.851, 8.253], [0.367, 13.113, 0.857], [2.877, 2.915, 9.816], [2.423, 4.224, 13.202], [4.806, 8.178, 13.415], [8.409, 6.272, 14.849], [1.854, 11.467, 14.033], [12.098, 14.68, 10.174], [3.026, 9.26, 11.587], [9.921, 12.681, 7.098], [6.425, 13.995, 6.91], [12.244, 6.897, 7.601], [3.522, 9.704, 2.098], [8.811, 9.034, 1.888], [2.516, 0.845, 6.466], [0.101, 2.945, 4.036], [8.318, 10.732, 12.997], [7.659, 11.549, 2.652], [4.343, 12.517, 13.92], [3.768, 6.538, 4.314], [4.64, 1.175, 8.253], [12.025, 6.007, 12.292], [6.269, 5.21, 4.153], [8.146, 13.185, 9.19], [3.413, 13.042, 3.038], [5.781, 10.417, 0.54], [2.734, 7.36, 0.669], [7.808, 1.293, 6.069], [12.655, 7.629, 0.666], [14.486, 6.732, 10.413], [10.995, 8.124, 10.777], [2.521, 13.142, 5.71], [13.098, 12.621, 14.226], [10.387, 12.7, 11.262], [14.497, 2.613, 10.534], [5.941, 14.169, 3.41], [3.078, 13.804, 10.506], [13.859, 10.889, 11.192], [5.337, 7.168, 9.392], [5.457, 10.144, 10.282]]}}, "run_times": ["melt and quench on a learned NEP in LAMMPS, and an anneal on PET-MAD-S 1.6, 6 runs (100 atoms): 1,124 to 1,530 s each on 4 vCPUs (AMD EPYC).", "r²SCAN+rVV10 relaxation in VASP, 6 runs (100 atoms): 1,082 to 2,847 s each on 16 vCPUs (AMD EPYC, Intel Xeon).", "r²SCAN response to a field in VASP, 2 runs (100 atoms): 1,775 to 2,511 s each on 16 vCPUs (Intel Xeon).", "r²SCAN+rVV10 force constants in VASP (100 atoms): 1,352 s on 16 vCPUs (AMD EPYC).", "r²SCAN+rVV10 elastic constants in VASP, 6 runs (100 atoms): 1,106 to 2,262 s each on 16 vCPUs (AMD EPYC, Intel Xeon).", "HSE06 levels in VASP, 4 runs (100 atoms): 166 to 329 s each on 16 vCPUs (Intel Xeon).", "r²SCAN optical spectrum in VASP, 4 runs (100 atoms): 428 to 961 s each on 16 vCPUs (AMD EPYC, Intel Xeon).", "r²SCAN response to a field in VASP, with no result, 2 runs: 100 to 137 s each on 16 vCPUs (AMD EPYC, Intel Xeon)."]}